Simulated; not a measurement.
{"formula": "HgZn2S3", "space_group": "Fdd2", "property": "point defect", "of": {"defect": "S on Zn's site", "site": ["Zn", "8a", 0, 0, 0.9994]}, "method": {"name": "r²SCAN supercell at one k-point, searched from several starting structures in PBEsol, corrected for its size, and set against HSE06's band edges", "program": "VASP 6.6.1, with our DFT code for the band edges and the permittivity, and pydefect 0.10.1 for the correction"}, "notes": ["The remaining notes are on the crystal's structure and ground state.", "The gap in r²SCAN is typically 20 to 30% too narrow, by our tests."], "caution": "Some of these results are doubtful; see the notes after them.", "structure": {"cell": {"a": 7.88, "b": 23.652, "c": 11.056}, "sites": [["Hg", "16b", 0.0033, 0.1707, 0], ["Zn", "8a", 0, 0, 0.4993], ["Zn", "8a", 0, 0, 0.9994], ["Zn", "16b", 0.0003, 0.165, 0.4996], ["S", "16b", 0.0012, 0.2584, 0.1338], ["S", "16b", 0.0161, 0.4207, 0.6224], ["S", "16b", 0.0174, 0.0824, 0.617]], "relaxed_in": "r²SCAN", "starting_structure": "a calculated one from the Alexandria database"}, "values": {"host_band_gap_eV": 2.11, "stable_charges": [2, 1, 0, -1, -2], "transition_levels": [{"charges": "+2/+1", "above_valence_band_eV": 0.46, "below_conduction_band_eV": 1.64}, {"charges": "+1/0", "above_valence_band_eV": 0.92, "below_conduction_band_eV": 1.18}, {"charges": "0/-1", "above_valence_band_eV": 1.61, "below_conduction_band_eV": 0.5}, {"charges": "-1/-2", "above_valence_band_eV": 1.63, "below_conduction_band_eV": 0.48}], "formation_energy_with_fermi_level_at_valence_band_top_eV": {"+2": 0.63, "+1": 1.09, "0": 2.02, "-1": 3.63, "-2": 5.26}, "formation_energy_with_fermi_level_in_mid_gap_eV": 2.02, "growth_for_these_energies": {"favours_the_defect": "most", "chemical_potentials_from_elements_at_0_K_eV": {"S": 0.0, "Zn": -1.96}, "in_equilibrium_with": ["the phases into which the crystal would decompose, in its place", "elemental S", "solid ZnS from the Materials Project"]}, "opposite_growth": {"chemical_potentials_from_elements_at_0_K_eV": {"S": -0.48, "Zn": -1.48}, "in_equilibrium_with": ["the phases into which the crystal would decompose, in its place", "elemental Hg", "solid HgS from the Materials Project", "solid ZnS from the Materials Project"], "adds_to_formation_energy_eV": 0.96}, "unpaired_electrons": {"+2": 0, "+1": 1, "0": 0, "-1": 1, "-2": 0}, "capture_of_a_carrier": {"charge_before": 1, "captures": "electron", "zero_phonon_line_eV": 1.18, "relaxation_energy_eV": 0.49, "mean_phonon_energy_meV": 20, "huang_rhys_factor": 24.2, "classical_barrier_to_nonradiative_capture_eV": 0.25, "emission_peak_if_radiative_eV": 0.69, "emission_width_at_300_K_eV": 0.38}}, "ground_state": {"method": "r²SCAN", "program": "our DFT code", "energy_above_hull_meV_per_atom": 21, "magnetic_order": "none"}, "notes_on_the_results": {"notes": ["Charges from +4 to −2 were calculated, in a supercell of 72 atoms whose images lie 11.1 Å apart. There, at one mean-value k-point, away from Γ, VASP relaxed 29 defect structures with PBEsol, and then, with r²SCAN, the best at each charge that the defect held. A relaxation stops, often at its first step in the second functional, once it is predicted to gain under 4 meV more in the first or 8 meV in the second, and that gain is counted. One that runs out of steps may have up to 50 meV left. The size correction (after Kumagai and Oba) uses a static permittivity of 11.5 to 12.2 by axis. Of three sites it is on the one that is lowest at a charge of +4, by 0.11 and 0.46 eV in PBEsol. Its other charges were started only there, and on another site its levels may differ.", "Aligned by the mean electrostatic potential, HSE06's valence-band top lies 0.41 eV below r²SCAN's, and its conduction-band bottom 0.23 eV above r²SCAN's, whose gap is 1.46 eV with the supercell's settings. These values leave out spin–orbit coupling, which hardly changes the ground state's gap. Unless it is said below, a deep level stays put while those edges move, so its depth changes by that edge's shift.", "At a charge of +2, it has 2 S at 2.04 Å, where Zn had 4 S at 2.32 to 2.35 Å (of which 2 S are now 2.71 Å away), and lies 0.3 Å off the site. At a charge of +1, with one unpaired electron and 69% of the atoms' spin on three S, it has 2 S at 2.06 Å, where Zn had 4 S at 2.32 to 2.35 Å (of which 2 S are now 2.91 Å away), and lies 0.5 Å off the site. At a charge of 0, it has 2 S at 2.16 to 2.19 Å, where Zn had 4 S at 2.32 to 2.35 Å (of which 2 S are now 2.66 to 3.29 Å away), and lies 0.9 Å off the site. At a charge of −1, with one unpaired electron and 47% of the atoms' spin on one S, it has 1 S at 2.03 Å, where Zn had 4 S at 2.32 to 2.35 Å (of which 3 S are now 2.87 to 3.31 Å away), and lies 1.5 Å off the site, and one S atom has moved 0.8 Å away from the defect's site. At a charge of −2, it has 1 S at 2.06 Å and 1 Hg at 2.48 Å, where Zn had 4 S at 2.32 to 2.35 Å (of which 3 S are now 3.04 to 3.28 Å away), and lies 1.6 Å off the site, and one S atom has moved 1.0 Å away from the defect's site.", "These energies put the crystal 21 meV per atom above its competing phases of other formulas, which is within the functional's error, so it is taken as level with them, which narrows the chemical potentials' range or fixes them.", "At a charge of +1 the defect can capture an electron from the conduction-band bottom, which frees 1.18 eV. The atoms then move, by 7.2 amu^½ Å in mass-weighted distance, and give 0.49 eV to phonons, so the emission peaks at 0.69 eV. Of that relaxation, 0.11 eV is the correction for the cell's size, mostly for the ions' polarisation beyond it. The motion and its forces are only those within the cell. By the forces that set off that motion, the phonons' mean energy is 20 meV, and so the Huang–Rhys factor is 24. That makes the band 0.23 eV wide at half its height in the cold, and 0.38 eV at 300 K. The two states' parabolas cross 0.25 eV up, which is the classical barrier to capture without light. Any error in HSE06's gap passes into these energies. Stiff modes rule the phonons' mean energy, so the Huang–Rhys factor is a lower bound. In our tests in GaN, this method's emission peaks were 0.15 to 0.9 eV too low.", "The charge −1 is stable by only 0.01 eV, which is within this method's error, so it may not be stable at all. Only the nearest neighbours are listed, so longer bonds may be left out."], "on_the_method": {"known_error": "This sort of defect wasn't checked systematically, but donors' levels deeper than 0.1 eV were 0.4 eV from measured ones on average, and anion vacancies' 0.6 eV; formation energies were 0.5 eV off for Schottky and Frenkel pairs, nearly all in halides, and a like calculation of neutral oxygen vacancies was 0.8 eV off."}}, "run_times": {"this_property": ["Our DFT code, r²SCAN single point (24 atoms, 25 k-points): 24 s on 4 vCPUs (AMD EPYC).", "Our DFT code, HSE06 single point (24 atoms, 32 k-points): 2.3 min on 32 vCPUs (AMD EPYC).", "Our DFT code, r²SCAN single point with band energies (24 atoms, 48 k-points, bands at 4 k-points): 37 s on 4 vCPUs (AMD EPYC).", "Our DFT code, r²SCAN DFPT Γ-point phonons, permittivity and Born charges with their ground state (24 atoms, 48 k-points, further k-points of its own for the field's response): 6.1 min on 16 vCPUs (AMD EPYC).", "pydefect, finite-size charge corrections, 28 runs: 2 to 4 s each on 4 vCPUs, summing to 70 s.", "Its runs, timed or not, include those on the perfect crystal, and any on an element, but not those behind its hull of competing phases."]}}